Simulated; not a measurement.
{"formula": "HgCdTe2", "space_group": "P3m1", "property": "surface energy and band edges", "of": {"face": "(1 0 -1 2)", "terminations": ["half a plane of Te, with Hg at 0.69 Å beneath it as cut", "half a plane of Te, with Cd at 1.15 Å beneath it as cut"]}, "method": {"name": "r²SCAN+rVV10 on a slab", "program": "dft"}, "notes": ["The cut leaves half of one plane on each side, and a face that ends in a whole plane can have very different values.", "The cut breaks 4.9 Cd–Te (2.82 to 2.83 Å) and 3.0 Hg–Te (2.83 Å) bonds per nm², for the two new faces together.", "The slab's two sides differ, so its energy and stress are their means, and any pair of numbers is in the order of the terminations.", "The slab is bare and stoichiometric. A learned potential (PET-OMat) chose its cut and starting positions, from which r²SCAN+rVV10 relaxed it, with its middle held.", "The values leave out spin–orbit coupling.", "The remaining notes are on the crystal's structure and ground state.", "With spin–orbit coupling a gap in r²SCAN+rVV10 is usually too narrow, so it needn't be nearer the real one than the gap without."], "caution": "Some of these results are doubtful; see the notes after them.", "structure": {"cell": {"a": 4.606, "c": 7.556}, "sites": [["Hg", "1a", 0, 0, 0], ["Cd", "1b", "1/3", "2/3", 0.4985], ["Te", "1a", 0, 0, 0.3747], ["Te", "1b", "1/3", "2/3", 0.8731]], "relaxed_in": "r²SCAN+rVV10", "starting_structure": "a calculated one from the Open Quantum Materials Database", "slab": {"atoms": 64, "thickness_A": 21.9, "surface_cell": {"a": 9.21, "b": 10.99, "gamma": 90.0}}}, "values": {"mean_surface_energy_J_per_m2": null, "ionisation_energy_eV": null, "electron_affinity_eV": null}, "ground_state": {"method": "r²SCAN+rVV10", "program": "dft", "energy_above_hull_meV_per_atom": 9, "magnetic_order": "none"}, "notes_on_the_results": {"notes": ["More than 3.5 Å below the face, neighbouring atoms move 0.6 Å against each other as the slab relaxes, so it may no longer be a piece of this crystal. So its figures are unreliable, and none is given as a value.", "The remaining notes are on the crystal's structure and ground state.", "In r²SCAN+rVV10, a gap as narrow as this crystal's is often half the real one, or less."], "on_the_method": {"known_error": "None applies, since it gives no value."}}, "run_times": {"this_property": ["The learned potential PET-OMat, first guess at the structure, which DFT may not use (4 atoms): 10 s on 4 vCPUs (AMD EPYC).", "The learned potential PET-OMat, screening and relaxations of candidate slabs, 4 runs (at most 128 atoms): from 30 s (1 face) to 2.0 min (12 faces) on 16 vCPUs, summing to 3.9 min.", "r²SCAN+rVV10 relaxation in a fixed cell, 10 runs (cell with vacuum): from 29 s (16 atoms, 15 k-points, 6 steps) to 5.4 min (64 atoms, 9 k-points, 11 steps) on 16 vCPUs (AMD EPYC), summing to 19 min.", "r²SCAN+rVV10 single point, 25 runs: from 21 s (28 atoms, 9 k-points, cell with vacuum) to 3.7 min (64 atoms, 30 k-points, cell with vacuum) on 16 vCPUs, summing to 39 min.", "r²SCAN+rVV10 single point, 8 runs: from 18 s (4 atoms, 240 k-points) to 1.9 min (4 atoms, 1,596 k-points) on 4 vCPUs (AMD EPYC), summing to 5.5 min.", "r²SCAN+rVV10 single point with band energies, 5 runs (cell with vacuum): from 70 s (24 atoms, 28 k-points, bands at 22 k-points) to 5.7 min (64 atoms, 12 k-points, bands at 12 k-points) on 16 vCPUs (AMD EPYC), summing to 17 min.", "r²SCAN+rVV10 single point with band energies, 2 runs (4 atoms, bands at 1 k-point): 8 s (144 k-points) and 8 s (196 k-points) on 4 vCPUs (AMD EPYC).", "HSE06 single point (4 atoms, 144 k-points): 12 s on 16 vCPUs (AMD EPYC).", "HSE06 single point with band energies (4 atoms, 144 k-points, bands at 4 k-points): 28 s on 16 vCPUs (AMD EPYC).", "HSE06 single point, 3 runs (cell with vacuum): from 10 min (16 atoms, 12 k-points) to 42 min (32 atoms, 6 k-points) on 16 vCPUs (AMD EPYC), summing to 83 min.", "HSE06 single point (48 atoms, 4 k-points, cell with vacuum): 74 min on 32 vCPUs (AMD EPYC).", "Together these used 83 vCPU-hours.", "These runs were for 7 cuts of its faces together."]}}